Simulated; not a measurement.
{"formula": "SrPdSi", "space_group": "P2_13", "property": "Seebeck coefficient against doping and temperature", "of": {"carriers": "holes"}, "method": {"name": "Boltzmann equation at a constant relaxation time, on r²SCAN's bands with spin–orbit coupling", "program": "The DFT code and BoltzTraP2 26.3.1", "known_error": "In our tests on six undoped semimetals at 300 K, it had the wrong sign in four, and missed the measured coefficients by 9 to 177 μV/K. In later tests with the DFT code on ScAs and WSi₂, whose bands overlap by over 1 eV, it had the right signs, and missed their small coefficients by up to 7 μV/K. Our only test on a doped crystal whose bands overlap by over 0.1 eV in r²SCAN was Cu₃SbSe₄, which is really a semiconductor, and there it missed measured coefficients by up to 340 μV/K."}, "notes": ["Each mass is that of one parabolic band with as many holes and the same conductivity or Seebeck coefficient. Those are of the holes alone, and count the undoped crystal's own among them.", "While one sign of carrier conducts, the coefficient depends on how the relaxation time changes with energy, and not on its length. The second set of values has scattering in proportion to the density of states, which in doped crystals missed measurements by more, nearly always falling short, and sometimes had the wrong sign. Among undoped semimetals it had the measured sign in CoSi, NbP, NbAs, TaAs and ScAs, but on r²SCAN's bands not in Fe₂VAl.", "Doping only moves the Fermi level in the static crystal's bands, which is crude at 10²¹ per cm³. Phonon drag and polarons are left out, and whether the crystal can be so doped or so heated isn't calculated."], "caution": "Some of these results are doubtful; see the notes after them.", "structure": {"cell": {"a": 6.527}, "sites": [["Sr", "4a", 0.1196, 0.1196, 0.1196], ["Pd", "4a", 0.8404, 0.8404, 0.8404], ["Si", "4a", 0.4117, 0.4117, 0.4117]], "relaxed_in": "r²SCAN", "starting_structure": "a calculated one from the Materials Project"}, "values": {"net_doping_per_cm3": [1e+18, 1e+19, 1e+20, 1e+21], "seebeck_coefficient_microvolt_per_K": {"300 K": [9, 9, 9, 10], "600 K": [19, 19, 19, 19], "900 K": [28, 28, 28, 29]}, "seebeck_coefficient_with_scattering_by_density_of_states_microvolt_per_K": {"300 K": [4, 4, 3, 0], "600 K": [8, 8, 7, 1], "900 K": [13, 13, 12, 3]}, "conductivity_over_relaxation_time_1e18_per_ohm_m_s": {"300 K": [130, 130, 130, 150], "600 K": [130, 130, 130, 150], "900 K": [130, 130, 140, 150]}, "undoped_seebeck_coefficient_microvolt_per_K": {"300 K": 9, "600 K": 19, "900 K": 28}, "undoped_seebeck_coefficient_with_scattering_by_density_of_states_microvolt_per_K": {"300 K": 4, "600 K": 8, "900 K": 13}, "undoped_conductivity_over_relaxation_time_1e18_per_ohm_m_s": {"300 K": 130, "600 K": 130, "900 K": 130}, "undoped_carriers_of_each_sign_per_cm3": {"300 K": 1.2e+21, "600 K": 1.2e+21, "900 K": 1.3e+21}, "fermi_level_below_the_valence_band_top_eV": {"300 K": [0.61, 0.62, 0.63, 0.73], "600 K": [0.61, 0.61, 0.62, 0.72], "900 K": [0.61, 0.61, 0.62, 0.71]}, "conductivity_mass_in_electron_masses": {"300 K": [0.39, 0.39, 0.39, 0.44], "600 K": [0.4, 0.4, 0.4, 0.45], "900 K": [0.41, 0.41, 0.42, 0.46]}, "seebeck_mass_in_electron_masses": {"300 K": [0.81, 0.81, 0.81, 0.91], "600 K": [0.82, 0.82, 0.83, 0.93], "900 K": [0.85, 0.85, 0.86, 0.95]}, "highest_power_factor_over_relaxation_time_1e10_W_per_m_K2_s": {"300 K": 1.4, "600 K": 5.8, "900 K": 13}, "doping_at_that_power_factor_per_cm3": {"300 K": 1e+21, "600 K": 1e+21, "900 K": 1e+21}, "seebeck_coefficient_at_that_power_factor_microvolt_per_K": {"300 K": 10, "600 K": 19, "900 K": 29}, "overlap_of_these_bands_eV": 1.06}, "ground_state": {"method": "r²SCAN", "program": "dft", "energy_above_hull_meV_per_atom": 0, "magnetic_order": "none"}, "notes_on_the_results": {"notes": ["The undoped crystal's own electrons and holes change the coefficient by 10 μV/K or more up to 10²¹ per cm³ at 300 K, up to 10²¹ at 600 K and up to 10²¹ at 900 K, and the second set's often at heavier doping and lower temperature too. Those values hang on the overlap, and on giving electrons and holes the same relaxation time. HSE06 gives these bands no gap.", "The bands have an overlap of 1.06 eV, against an overlap of 1.04 eV without spin–orbit coupling. A narrow gap or an overlap can change much with the method, and these results with it.", "Within 0.3 eV of their top, the valence bands have maxima at R (one valley). Valleys with a barrier of under 15 meV between them count as one.", "BoltzTraP2 interpolated the bands from 573 k-points that symmetry leaves distinct, and misses further points in and around the overlap by about 3 meV.", "If the real crystal has a gap, even HSE06 may leave it too narrow or closed, since the structure was relaxed without one, which can move the bonds that set it.", "The undoped values hang on the overlap, and the coefficient above all on the assumption that electrons and holes have the same relaxation time.", "The highest power factor is sought among the dopings of 10¹⁷ to 10²¹ per cm³ that give the coefficient the carriers' own sign, and leave the Fermi level within 0.5 eV of the overlap. At 300, 600 and 900 K it is still rising at one of those limits. At 300, 600 and 900 K its coefficient is under 100 μV/K in size, so the carriers' own conduction of heat would leave a poor thermoelectric.", "The remaining notes are on the crystal's structure and ground state.", "Learned potentials relaxed some other structures of this formula and put them higher, and DFT didn't calculate them, so one may still be lower."]}, "run_times": {"this_property": ["r²SCAN+SOC single point with band energies, 4 runs (12 atoms, 250 k-points): from 27 s (bands at 15 k-points) to 2.3 min (bands at 248 k-points) on 16 vCPUs (AMD EPYC), summing to 5.9 min.", "BoltzTraP2, band interpolation and Boltzmann transport (12 atoms, 24 bands, 573 irreducible k-points): 13 s on 4 vCPUs (Intel Xeon).", "BoltzTraP2, band interpolation and search for valleys (12 atoms, 24 bands, 573 irreducible k-points): 11 s on 4 vCPUs (Intel Xeon).", "Together these used 96 vCPU-minutes."]}}